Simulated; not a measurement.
{"material": "amorphous SiO₂/largely crystalline HfO₂ with an oxide layer of 50% C and 50% Gd", "family": "dipole layers between amorphous silica and largely crystalline hafnia", "design": {"dopant": "Gd", "codopant": "C", "share": 50}, "added_cations_1e14_per_cm2": {"C": 3.63, "Gd": 3.63}, "method": "Learned potentials made this structure. NEP89 quenched the two films, and PET-MAD relaxed them, and then, with every mass set to 25 u, melted the middle of the stack at 5000 K, held it at 3200 K for 4.5 ps, cooled it to 1400 K in 9 ps and then to 100 K, and relaxed it. r²SCAN in VASP at 420 eV (PAW, Γ point, dipole correction) then relaxed it for up to 12 steps, towards 0.12 eV/Å. Atoms tagged 0 stayed where the potentials put them, and those tagged 2 moved as one body. A threshold shift is the vacuum step of a blank, which is the same stack with a layer of HfO₂, less this stack's. The learned potential is poor for open 4f shells, so it melted Y in place of Gd, and only the DFT relaxation tells the two apart. There Gd is trivalent, with its 4f electrons held in the core, so their levels are left out of the gap. In trials with C alone, no chain of bonds joined the silica to the hafnia in 12 of 16 cells. The shift of such a cell is that of two separate faces with the oxide between them, and not of a bonded gate stack. About half of the carbon was free CO₂. Our DFT code has no PAW file of Eu, Gd or Yb with 4f in the core, so VASP calculated these cells. The undoped ones are our DFT code's.", "check_against_measurements": "This method missed its check: for six elements, differences between mean shifts were 0.32 V off, where 0.25 was allowed and predicting no change gives 0.44. That supports a large change's direction, and not its size. The other quantities are unchecked. No measured shift was compared for C. Measured with Gd alone, in other stacks: about −0.35 V from a cap of unknown dose, though +0.11 V without the gate's silicon overlayer (Caraveo-Frescas et al., Applied Physics Letters, 2012).", "limits": "There is no silicon channel, gate metal or fixed charge, and the layer was put at the interface by hand. The potentials have no explicit long-range electrostatics. PET-MAD's energies favour large dipoles more than r²SCAN's do, so it probably exaggerates differences between layers. The slab's free faces can set its gap. The melt's height is fixed by an assumed volume for each oxide, which the added thickness mostly repeats.", "note": "This is one small glass. Its step scatters from glass to glass by 0.6 to 1.2 V, depending on the layer, so only the mean of many is a prediction. A state's shares are of its weight inside VASP's PAW spheres, and another division would give other shares.", "zero_of_the_shifts": "The blank only adds HfO₂ to HfO₂, which should shift nothing, yet its vacuum step lies 0.26 ± 0.05 V from that of the stack with no layer, for an unknown cause. So the zero of these shifts is unsure by about that much, and those from the blank were mostly more negative than the measured ones.", "threshold_shift_of_all_cells_V": {"mean": -0.53, "standard_error": 0.09, "cells": 125, "mean_from_the_stack_with_no_layer": -0.276}, "r2SCAN": {"vacuum_step_hafnia_less_silica_eV": -1.433, "slab_gap_eV": 3.278, "highest_filled_state_shares": {"O": 0.93, "Si": 0.0, "Hf": 0.0, "C": 0.0, "Gd": 0.07}, "lowest_empty_state_shares": {"O": 0.14, "Si": 0.0, "Hf": 0.86, "C": 0.0, "Gd": 0.01}, "threshold_shift_V": -0.155, "largest_force_left_eV_per_angstrom": 0.106, "dopants": {"C": {"effective_coordination_number": 2.92, "oxygen_bond_angstrom": 1.284, "share_of_its_oxygens_on_Si": 0.0, "share_of_its_oxygens_on_Hf": 0.58}, "Gd": {"effective_coordination_number": 5.12, "oxygen_bond_angstrom": 2.239, "share_of_its_oxygens_on_Si": 0.18, "share_of_its_oxygens_on_Hf": 0.59}}, "Si_O_Si_bridges": 45, "oxygens_on_one_Si": 5, "O_O_bonds": 0}, "structure_from_the_learned_potentials": {"cell_angstrom": [10.5, 10.5, 30.0], "elements": "O Si O O Si O O O O O O O Si Si O O Si Si O O Si O O O O O O Si Si O Si Si O Si Si Si O Si O O O Si Si O O O O O Si Si O O Si Si O O O O O O Si O O O O Si O O O O Si O O O O Hf O O Hf O O O O O O O Hf O O O O O O Hf O O O O Hf O O O Hf Hf O O Hf Hf O O O O O O O O Hf O Hf O Hf Hf O Hf O Hf O Hf O Hf Hf O Hf O O Hf O Hf Hf O O Hf O Hf O O O C O Gd C Gd Gd O O O O O O C O O O O Gd C", "tags": "1110101000100111000001001001111110110001010111110001001000010100101100101222221122111122212121221122121111222111111212221222212121112121222112111111111111111111111111", "positions_angstrom": [[1.977, 5.524, 9.807], [2.166, 9.463, 11.819], [0.14, 1.57, 10.634], [10.174, 3.996, 5.295], [6.211, 0.356, 13.511], [6.128, 1.006, 5.773], [5.918, 1.907, 10.322], [4.032, 7.667, 8.396], [0.287, 7.834, 7.611], [8.171, 8.088, 7.961], [7.604, 0.1, 14.207], [9.475, 1.37, 5.686], [5.433, 10.312, 6.668], [3.123, 4.375, 9.58], [0.158, 6.739, 11.264], [8.791, 8.216, 12.534], [9.619, 8.668, 8.361], [2.504, 10.096, 6.929], [2.319, 4.42, 5.674], [2.261, 8.677, 6.127], [0.765, 8.012, 6.067], [6.785, 6.558, 10.015], [1.303, 0.606, 6.556], [10.314, 9.224, 5.456], [0.672, 9.124, 12.248], [5.412, 8.695, 6.35], [7.575, 3.194, 5.597], [1.727, 6.442, 11.102], [4.89, 8.634, 11.879], [4.453, 5.071, 10.2], [5.716, 5.74, 10.97], [9.228, 2.31, 10.281], [9.855, 3.795, 9.841], [4.936, 7.294, 7.092], [6.609, 2.729, 11.607], [1.646, 1.992, 11.18], [6.409, 2.52, 7.9], [6.594, 1.3, 8.961], [6.242, 6.45, 7.54], [2.564, 2.938, 10.14], [8.523, 5.543, 8.519], [9.975, 8.205, 11.513], [10.264, 0.127, 6.34], [8.222, 1.353, 9.352], [2.438, 5.938, 12.406], [5.204, 7.02, 11.898], [6.076, 1.88, 12.87], [4.898, 0.156, 14.442], [9.132, 2.937, 6.004], [0.816, 5.0, 5.928], [6.099, 10.469, 8.15], [2.273, 8.13, 10.518], [6.217, 2.586, 6.274], [9.75, 4.507, 8.393], [5.03, 7.819, 16.825], [9.269, 3.171, 7.608], [0.504, 5.069, 7.526], [4.152, 6.164, 6.216], [0.719, 6.55, 5.363], [6.019, 9.626, 12.394], [3.755, 4.588, 6.446], [0.207, 5.426, 14.58], [2.544, 9.824, 8.521], [3.454, 4.271, 8.01], [9.73, 8.723, 9.971], [7.463, 6.754, 8.532], [8.236, 2.638, 11.528], [1.018, 1.581, 15.955], [3.888, 0.28, 6.526], [4.923, 3.544, 5.948], [3.374, 8.724, 9.378], [9.679, 10.195, 7.803], [4.204, 9.346, 19.087], [2.709, 2.484, 22.685], [10.483, 2.475, 22.879], [4.113, 7.725, 23.175], [2.741, 0.727, 24.636], [7.993, 0.727, 24.636], [7.696, 2.459, 20.539], [2.805, 3.828, 15.801], [10.477, 5.972, 22.884], [7.987, 4.226, 24.65], [3.705, 2.792, 18.888], [6.645, 7.883, 20.468], [1.173, 2.55, 18.873], [0.932, 5.61, 19.644], [9.36, 4.222, 23.175], [2.737, 4.224, 24.645], [0.302, 0.72, 24.694], [3.877, 0.856, 20.923], [2.7, 5.97, 22.688], [3.921, 7.737, 21.043], [7.95, 5.97, 22.689], [2.749, 9.52, 20.483], [7.96, 2.486, 22.689], [10.484, 9.47, 22.876], [3.522, 4.229, 21.019], [6.013, 10.368, 17.164], [1.451, 2.475, 24.267], [7.99, 7.723, 24.64], [8.995, 4.209, 20.919], [5.548, 7.73, 24.705], [10.303, 7.474, 19.36], [7.912, 9.468, 20.628], [3.675, 1.01, 16.981], [1.362, 0.658, 20.651], [4.113, 4.226, 23.174], [6.702, 2.478, 24.272], [5.23, 9.475, 22.883], [9.161, 0.748, 21.063], [6.732, 0.541, 20.354], [9.525, 6.911, 15.732], [9.134, 7.609, 21.099], [9.395, 9.378, 19.242], [6.316, 5.752, 19.051], [0.298, 7.723, 24.7], [2.446, 2.495, 17.091], [5.553, 0.726, 24.697], [9.365, 7.721, 23.172], [5.546, 4.226, 24.704], [5.222, 7.568, 19.034], [4.119, 0.728, 23.171], [2.738, 7.723, 24.642], [6.697, 5.975, 24.275], [5.234, 2.479, 22.882], [2.568, 6.17, 20.59], [5.226, 5.978, 22.888], [7.692, 5.916, 20.582], [2.707, 9.474, 22.686], [2.544, 2.333, 20.533], [5.117, 4.266, 19.558], [10.447, 10.311, 15.139], [1.45, 9.47, 24.267], [6.362, 2.801, 18.989], [7.959, 9.473, 22.688], [10.332, 0.739, 19.246], [0.296, 4.222, 24.701], [9.37, 0.722, 23.17], [6.7, 9.475, 24.269], [10.044, 0.501, 17.2], [6.418, 4.215, 21.083], [1.446, 5.97, 24.271], [1.437, 7.954, 20.521], [4.482, 9.888, 16.154], [1.658, 9.89, 18.538], [3.838, 6.005, 19.057], [6.837, 8.089, 15.536], [10.141, 5.812, 15.672], [2.349, 0.465, 11.285], [8.768, 8.864, 14.584], [1.712, 8.969, 17.571], [1.941, 4.384, 13.885], [5.206, 0.93, 18.769], [1.615, 2.744, 12.576], [3.439, 8.926, 12.651], [6.292, 4.366, 11.694], [0.914, 7.98, 17.672], [9.018, 2.27, 19.028], [10.231, 5.015, 16.702], [6.375, 7.939, 16.681], [6.992, 7.917, 17.786], [8.915, 6.111, 18.99], [4.56, 9.189, 10.35], [2.518, 9.058, 16.622], [10.012, 4.219, 18.693], [0.157, 0.607, 16.077]]}, "structure_after_r2SCAN": {"cell_angstrom": [10.5, 10.5, 30.0], "elements": "O Si O O Si O O O O O O O Si Si O O Si Si O O Si O O O O O O Si Si O Si Si O Si Si Si O Si O O O Si Si O O O O O Si Si O O Si Si O O O O O O Si O O O O Si O O O O Si O O O O Hf O O Hf O O O O O O O Hf O O O O O O Hf O O O O Hf O O O Hf Hf O O Hf Hf O O O O O O O O Hf O Hf O Hf Hf O Hf O Hf O Hf O Hf Hf O Hf O O Hf O Hf Hf O O Hf O Hf O O O C O Gd C Gd Gd O O O O O O C O O O O Gd C", "tags": "1110101000100111000001001001111110110001010111110001001000010100101100101222221122111122212121221122121111222111111212221222212121112121222112111111111111111111111111", "positions_angstrom": [[1.942, 5.543, 9.793], [2.139, 9.468, 11.806], [0.13, 1.579, 10.627], [10.174, 3.996, 5.295], [6.062, 0.473, 13.522], [6.128, 1.006, 5.773], [5.906, 1.918, 10.308], [4.032, 7.667, 8.396], [0.287, 7.834, 7.611], [8.171, 8.088, 7.961], [7.431, 0.268, 14.28], [9.475, 1.37, 5.686], [5.433, 10.312, 6.668], [3.101, 4.399, 9.576], [0.106, 6.773, 11.245], [8.722, 8.312, 12.492], [9.619, 8.668, 8.361], [2.504, 10.096, 6.929], [2.319, 4.42, 5.674], [2.261, 8.677, 6.127], [0.765, 8.012, 6.067], [6.767, 6.594, 10.005], [1.303, 0.606, 6.556], [10.314, 9.224, 5.456], [0.649, 9.132, 12.251], [5.412, 8.695, 6.35], [7.575, 3.194, 5.597], [1.673, 6.474, 11.077], [4.862, 8.662, 11.905], [4.412, 5.13, 10.21], [5.7, 5.782, 10.959], [9.216, 2.312, 10.285], [9.843, 3.799, 9.846], [4.936, 7.294, 7.092], [6.585, 2.766, 11.579], [1.637, 1.999, 11.167], [6.409, 2.52, 7.9], [6.594, 1.3, 8.961], [6.242, 6.45, 7.54], [2.543, 2.957, 10.128], [8.523, 5.543, 8.519], [9.936, 8.245, 11.506], [10.264, 0.127, 6.34], [8.217, 1.354, 9.356], [2.382, 5.991, 12.392], [5.219, 7.059, 11.91], [5.987, 1.974, 12.845], [4.693, 0.318, 14.386], [9.132, 2.937, 6.004], [0.816, 5.0, 5.928], [6.099, 10.469, 8.15], [2.25, 8.142, 10.509], [6.217, 2.586, 6.274], [9.75, 4.507, 8.393], [4.786, 8.128, 16.737], [9.269, 3.171, 7.608], [0.504, 5.069, 7.526], [4.152, 6.164, 6.216], [0.719, 6.55, 5.363], [5.943, 9.699, 12.446], [3.755, 4.588, 6.446], [-0.071, 5.476, 14.424], [2.544, 9.824, 8.521], [3.454, 4.271, 8.01], [9.734, 8.757, 9.964], [7.463, 6.754, 8.532], [8.212, 2.635, 11.529], [0.769, 1.953, 15.88], [3.888, 0.28, 6.526], [4.923, 3.544, 5.948], [3.37, 8.724, 9.376], [9.679, 10.195, 7.803], [3.919, 9.657, 19.032], [2.393, 2.84, 22.621], [10.168, 2.832, 22.816], [3.798, 8.082, 23.111], [2.426, 1.083, 24.572], [7.677, 1.084, 24.573], [7.417, 2.81, 20.498], [2.631, 4.14, 15.851], [10.161, 6.329, 22.82], [7.671, 4.583, 24.587], [3.432, 3.124, 18.852], [6.373, 8.254, 20.372], [0.908, 2.866, 18.849], [0.662, 5.983, 19.593], [9.044, 4.579, 23.112], [2.422, 4.581, 24.582], [-0.013, 1.077, 24.631], [3.588, 1.192, 20.877], [2.385, 6.326, 22.624], [3.621, 8.091, 21.006], [7.635, 6.326, 22.626], [2.472, 9.863, 20.431], [7.644, 2.842, 22.626], [10.168, 9.827, 22.812], [3.245, 4.579, 20.969], [5.738, 10.629, 17.117], [1.135, 2.831, 24.204], [7.674, 8.08, 24.577], [8.699, 4.567, 20.879], [5.233, 8.086, 24.641], [10.023, 7.831, 19.337], [7.634, 9.826, 20.58], [3.409, 1.322, 16.899], [1.09, 0.996, 20.604], [3.798, 4.583, 23.111], [6.386, 2.835, 24.208], [4.914, 9.831, 22.82], [8.885, 1.088, 21.024], [6.467, 0.901, 20.326], [9.344, 7.052, 15.57], [8.841, 7.967, 21.049], [9.126, 9.73, 19.213], [6.037, 6.101, 19.019], [-0.017, 8.08, 24.636], [2.191, 2.8, 17.083], [5.237, 1.083, 24.634], [9.049, 8.078, 23.108], [5.23, 4.583, 24.64], [4.966, 7.908, 18.936], [3.803, 1.085, 23.108], [2.422, 8.08, 24.579], [6.381, 6.332, 24.212], [4.919, 2.836, 22.818], [2.297, 6.528, 20.534], [4.911, 6.334, 22.825], [7.406, 6.277, 20.525], [2.392, 9.83, 22.623], [2.266, 2.665, 20.489], [4.843, 4.617, 19.524], [10.255, 10.596, 15.141], [1.134, 9.827, 24.204], [6.104, 3.17, 18.965], [7.644, 9.83, 22.624], [10.064, 1.079, 19.209], [-0.02, 4.578, 24.638], [9.054, 1.079, 23.106], [6.384, 9.832, 24.206], [9.806, 0.892, 17.168], [6.124, 4.584, 21.042], [1.13, 6.327, 24.208], [1.164, 8.307, 20.454], [4.2, 10.174, 16.121], [1.392, 10.234, 18.491], [3.573, 6.366, 19.018], [6.635, 8.252, 15.446], [9.906, 5.921, 15.516], [2.331, 0.467, 11.27], [8.646, 9.028, 14.543], [1.415, 9.307, 17.525], [1.761, 4.454, 13.861], [4.953, 1.27, 18.708], [1.599, 2.744, 12.566], [3.395, 8.921, 12.658], [6.303, 4.402, 11.628], [0.566, 8.353, 17.615], [8.747, 2.594, 19.017], [9.983, 5.155, 16.575], [6.149, 8.194, 16.589], [6.748, 8.208, 17.711], [8.644, 6.469, 18.955], [4.539, 9.193, 10.367], [2.248, 9.354, 16.587], [9.739, 4.553, 18.626], [-0.072, 0.955, 16.037]]}, "run_times": ["melt and quench of 2 cells with the learned potential PET-MAD, 64 runs (166 atoms): 3,452 to 7,091 s each on 4 vCPUs (AMD EPYC).", "r²SCAN relaxation in VASP, 126 runs (166 atoms): 1,033 to 8,499 s each on 16 vCPUs (AMD EPYC, Intel Xeon).", "HSE06 single point in VASP, 4 runs (166 atoms): 1,476 to 3,916 s each on 16 vCPUs (AMD EPYC)."]}